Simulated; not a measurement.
{"material": "amorphous Si₆₁La₃₀B₉ oxide", "nominal_atomic_percent": {"B": 3.21, "La": 10.7, "O": 64.35, "Si": 21.75}, "how_its_cells_were_made": "The learned potential PET-MAD-S 1.6 cooled 6 melts of about 101 atoms (starting temperature 3700 to 4500 K) at 100 to 120 K/ps, with its pressure corrected to DFT's, to 45% of their starting temperature, and then to 300 K in a few ps. VASP, in r²SCAN+rVV10 without spin, then relaxed each glass's atoms and volume at 0 K. Springs kept the hot anions from pairing. So fast a quench leaves more disorder than a real glass has, and the composition may really crystallise or unmix.", "cell": "Number 3 of 6. One cell's values scatter about the glass's.", "atoms_in_the_cell": {"B": 4, "La": 10, "O": 65, "Si": 22}, "structure": {"method": "A learned potential's quench, last relaxed in r²SCAN+rVV10 by our DFT code.", "cubic_cell_side_angstrom": 11.151, "positions_angstrom": {"B": [[2.92, 4.23, 2.66], [0.76, 5.09, 0.58], [1.91, 10.04, 10.83], [3.77, 5.43, 6.97]], "La": [[1.77, 1.53, 0.95], [8.33, 7.44, 7.28], [11.15, 4.13, 3.42], [5.35, 10.93, 0.48], [7.75, 9.63, 3.08], [9.41, 9.98, 10.7], [2.48, 1.39, 4.94], [10.22, 3.32, 9.41], [0.71, 6.79, 9.14], [9.94, 1.45, 6.0]], "O": [[8.72, 6.19, 0.69], [10.67, 0.86, 8.35], [2.58, 5.07, 6.37], [2.21, 0.33, 8.46], [0.54, 9.51, 7.75], [5.98, 6.92, 1.09], [6.48, 3.17, 8.39], [0.8, 0.4, 6.23], [7.18, 7.04, 9.85], [10.7, 7.37, 6.89], [1.63, 2.43, 9.98], [8.04, 7.12, 3.17], [3.62, 7.35, 1.97], [7.27, 4.65, 3.57], [1.43, 6.28, 0.92], [2.93, 10.73, 0.3], [6.47, 0.12, 9.76], [0.57, 4.68, 8.04], [7.3, 8.99, 5.48], [7.46, 6.19, 5.64], [0.21, 9.16, 5.0], [4.41, 4.56, 7.8], [8.84, 2.09, 10.82], [10.37, 6.09, 2.72], [6.14, 11.15, 4.75], [5.52, 9.13, 2.47], [9.75, 7.78, 9.98], [0.65, 10.53, 10.85], [4.34, 6.63, 6.66], [3.85, 8.81, 8.1], [2.53, 3.02, 3.14], [2.47, 10.39, 4.04], [10.13, 0.89, 1.51], [8.98, 3.2, 7.34], [9.29, 0.12, 4.01], [0.83, 3.91, 1.26], [0.2, 1.65, 3.67], [4.55, 1.94, 5.59], [8.22, 9.64, 8.51], [3.02, 6.63, 9.3], [0.5, 3.48, 5.63], [7.91, 0.97, 7.74], [2.21, 8.83, 10.2], [0.0, 5.16, 10.63], [4.18, 1.99, 0.77], [5.97, 10.44, 7.3], [4.89, 8.45, 10.42], [9.48, 8.57, 1.7], [8.54, 2.8, 2.32], [3.83, 4.45, 1.66], [2.26, 5.38, 3.19], [9.02, 5.48, 9.09], [0.32, 10.32, 2.67], [7.15, 2.33, 5.8], [6.16, 2.22, 3.44], [1.43, 7.96, 3.07], [5.57, 6.7, 3.69], [4.88, 4.1, 10.36], [6.3, 3.59, 1.27], [7.59, 0.43, 1.44], [4.12, 2.12, 8.9], [2.13, 8.01, 6.29], [4.59, 9.05, 5.62], [7.19, 9.15, 0.29], [2.14, 2.65, 7.35]], "Si": [[8.73, 6.52, 10.26], [1.41, 4.05, 6.86], [6.34, 7.87, 10.98], [2.17, 6.78, 2.29], [7.06, 6.17, 4.11], [3.55, 8.11, 9.54], [1.23, 9.44, 3.72], [7.53, 2.52, 7.39], [5.16, 7.56, 2.36], [4.96, 3.51, 8.86], [3.72, 8.13, 6.64], [9.26, 7.0, 2.03], [7.12, 10.82, 8.39], [7.03, 3.35, 2.68], [0.58, 8.51, 6.42], [0.76, 11.13, 7.8], [4.77, 3.49, 0.72], [10.53, 0.41, 3.03], [5.95, 1.63, 4.94], [5.99, 9.86, 5.8], [8.66, 1.61, 1.16], [2.53, 1.91, 8.75]]}}, "density": {"method": "The volume that VASP's r²SCAN+rVV10 gave after the learned potential's quench.", "known_error": "It was 4% from the measured density (root mean square) in 45 oxide glasses and dense films.", "g_per_cm3": 3.7}, "thermal_conductivity": {"method": "Calculated by the harmonic theory of Allen and Feldman, in r²SCAN+rVV10 without spin, by our plane-wave PAW DFT code. That relaxed the cell's atoms again at its volume, to 0.003 eV/Å, and found its force constants by perturbation theory, at 500 eV and Γ. They were interpolated to 4×4×4 wavevectors, with the long-ranged forces of the Born charges. A mode's diffusivity sums its couplings to the others by the heat flux, and we gave that sum's delta function a Gaussian's standard deviation of 1.3 meV, which is four spacings of the lower half of the modes. The modes have Bose–Einstein statistics, and the structure is frozen at every temperature. Anharmonicity, the long free paths of sound waves, any electrons' heat and a film's interfaces are left out.", "known_error": "It usually reads low, and it failed its check on films. For about 55 bulk oxide glasses at room temperature, it gave a median 0.8 of the measured value, and 0.65 to 1.1 for eight in ten. About a quarter of those were measured as diffusivities, which we multiplied by our own heat capacities. For 19 oxide and nitride films the median was 0.8 too, but that range was 0.5 to 1.6, and it predicted the changes between one laboratory's films no better than assuming none. In–Zn and In–Ga–Zn oxides read 0.45 to 0.75, and no oxide of Hf or Zr could be checked. Other temperatures are nearly unchecked, and the cold values can be much lower still, as Si₃N₄'s was at 100 K.", "at_300_k_w_per_m_k": 0.603, "along_x_y_and_z_at_300_k_w_per_m_k": [0.591, 0.644, 0.575], "by_temperature_w_per_m_k": {"100 K": 0.335, "150 K": 0.439, "200 K": 0.511, "250 K": 0.564, "300 K": 0.603, "400 K": 0.659, "500 K": 0.695, "600 K": 0.719}}, "dielectric_response": {"method": "Perturbation theory in r²SCAN+rVV10 by our DFT code, on a shifted 2×2×2 mesh, with the ions' part from the harmonic modes at Γ. One soft mode can dominate that part in a cell.", "known_error": "These weren't themselves checked against measurements. In 356 oxide cells both constants were a median 2% above those of a method in VASP, whose static constant erred by about 25% against measured oxides. That one was 1.6 to 1.8 times too high for five of nine films with much La or Zr, and only 0.4 to 0.6 of the four highest measured constants, those of Nb₂O₅, SrTa₂O₆, LaLuO₃ and a bismuth borate.", "electronic_dielectric_constant": 2.84, "static_dielectric_constant": 9.08, "mean_born_charges_e": {"B": 2.31, "La": 3.94, "O": -1.85, "Si": 3.27}}, "run_times": ["r²SCAN+rVV10 relaxation, perturbation theory with a field and Allen–Feldman sums in our DFT code (101 atoms): 514 s on 16 vCPUs (AMD EPYC)."]}